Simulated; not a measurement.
{"material": "amorphous SiO₂/largely crystalline HfO₂ with an oxide layer of 75% Tm and 25% Po", "family": "dipole layers between amorphous silica and largely crystalline hafnia", "design": {"dopant": "Po", "codopant": "Tm", "share": 75}, "added_cations_1e14_per_cm2": {"Po": 1.81, "Tm": 5.44}, "method": "Learned potentials made this structure. NEP89 quenched the two films, and PET-MAD relaxed them, and then, with every mass set to 25 u, melted the middle of the stack at 5000 K, held it at 3200 K for 4.5 ps, cooled it to 1400 K in 9 ps and then to 100 K, and relaxed it. r²SCAN in our DFT code at 500 eV (PAW, Γ point, dipole correction) then relaxed it for up to 12 steps, towards 0.12 eV/Å. Atoms tagged 0 stayed where the potentials put them, and those tagged 2 moved as one body. The undoped stacks' and crystalline oxides' values were calculated beforehand in our DFT code, with the same PAW files. A threshold shift is the vacuum step of a blank, which is the same stack with a layer of HfO₂, less this stack's. The learned potential is poor for open 4f shells, so it melted Lu in place of Tm, and only the DFT relaxation tells the two apart. There Tm is trivalent, with its 4f electrons held in the core, so their levels are left out of the gap.", "check_against_measurements": "This method missed its check: for six elements, differences between mean shifts were 0.32 V off, where 0.25 was allowed and predicting no change gives 0.44. That supports a large change's direction, and not its size. The other quantities are unchecked. No measured shift was compared for Po. No measured shift was compared for Tm.", "limits": "There is no silicon channel, gate metal or fixed charge, and the layer was put at the interface by hand. The potentials have no explicit long-range electrostatics. PET-MAD's energies favour large dipoles more than r²SCAN's do, so it probably exaggerates differences between layers. The slab's free faces can set its gap. The melt's height is fixed by an assumed volume for each oxide, which the added thickness mostly repeats.", "note": "This is one small glass. Its step scatters from glass to glass by 0.6 to 1.2 V, depending on the layer, so only the mean of many is a prediction. A state's shares are as our DFT code divides it among the atoms, and another division would give other shares.", "caution": "Some of these results are doubtful; see the notes after them.", "zero_of_the_shifts": "The blank only adds HfO₂ to HfO₂, which should shift nothing, yet its vacuum step lies 0.26 ± 0.05 V from that of the stack with no layer, for an unknown cause. So the zero of these shifts is unsure by about that much, and those from the blank were mostly more negative than the measured ones.", "threshold_shift_of_all_cells_V": {"mean": -0.529, "standard_error": 0.073, "cells": 125, "mean_from_the_stack_with_no_layer": -0.262}, "r2SCAN": {"vacuum_step_hafnia_less_silica_eV": -0.749, "slab_gap_eV": 3.366, "highest_filled_state_shares": {"Si": 0.0, "O": 0.93, "Hf": 0.01, "Po": 0.0, "Tm": 0.05}, "lowest_empty_state_shares": {"Si": 0.03, "O": 0.47, "Hf": 0.01, "Po": 0.47, "Tm": 0.02}, "threshold_shift_V": -0.656, "largest_force_left_eV_per_angstrom": 0.046, "dopants": {"Po": {"effective_coordination_number": 3.31, "oxygen_bond_angstrom": 2.042, "share_of_its_oxygens_on_Si": 0.57, "share_of_its_oxygens_on_Hf": 0.29}, "Tm": {"effective_coordination_number": 5.13, "oxygen_bond_angstrom": 2.2, "share_of_its_oxygens_on_Si": 0.12, "share_of_its_oxygens_on_Hf": 0.79}}, "Si_O_Si_bridges": 43, "oxygens_on_one_Si": 10, "O_O_bonds": 0}, "structure_from_the_learned_potentials": {"cell_angstrom": [10.5, 10.5, 29.0], "elements": "Si O Si O O Si Si O Si O O O O Si O Si O O O O Si O Si O O Si Si Si O O O O Si O O Si O O O Si O O O Si O Si O O O O O O O Si Si O O O O O O O Si Si Si O Si O O Si O O O Hf O O O Hf Hf O Hf O O O O O O O O O O Hf O O O Hf O O O Hf O O O O O Hf O O O Hf O Hf O Hf Hf O Hf O O O O O Hf Hf O Hf Hf O O O Hf O Hf Hf O O Hf O O O Hf O Hf Hf O O Po Po Tm Tm O O Tm O O Tm O O Tm O O O Tm O O", "tags": "000011000110111111111010000111101010110101001101010011001110000000001100122111212212122122211111112122112221221221221211122211112212211221222111111111111111111111111", "positions_angstrom": [[4.75, 7.036, 8.546], [2.42, 5.132, 5.8], [0.911, 1.338, 6.065], [9.968, 1.146, 5.296], [5.712, 8.129, 12.785], [7.393, 5.71, 9.19], [4.015, 5.354, 6.178], [6.361, 6.863, 8.756], [9.177, 10.267, 5.729], [10.294, 8.37, 9.778], [4.365, 4.362, 19.798], [8.077, 5.046, 7.898], [4.277, 0.87, 8.919], [6.034, 0.986, 11.461], [0.419, 2.047, 11.972], [9.824, 8.471, 11.345], [3.489, 2.728, 10.64], [8.525, 6.122, 10.333], [6.672, 1.066, 9.933], [2.318, 8.097, 9.55], [1.473, 4.817, 9.226], [4.184, 5.686, 7.786], [2.955, 7.032, 10.63], [8.884, 2.545, 8.01], [4.571, 6.675, 5.389], [6.017, 2.934, 6.152], [1.333, 4.062, 6.393], [7.155, 8.956, 12.781], [2.584, 5.474, 10.261], [6.796, 6.075, 15.31], [2.688, 7.368, 12.172], [9.097, 10.41, 7.369], [0.175, 3.644, 11.702], [2.568, 8.235, 5.409], [4.495, 0.426, 11.417], [8.727, 3.839, 7.037], [7.792, 8.838, 14.246], [6.849, 0.028, 12.443], [7.56, 3.459, 5.948], [7.966, 4.963, 11.38], [10.188, 4.301, 6.4], [6.045, 2.486, 12.101], [1.618, 2.688, 5.559], [0.97, 7.788, 8.761], [0.752, 6.16, 8.686], [0.46, 0.732, 11.026], [4.386, 8.223, 7.485], [0.964, 4.663, 12.67], [6.209, 0.022, 7.404], [9.87, 0.831, 9.817], [0.701, 8.116, 7.227], [10.209, 9.089, 5.208], [0.545, 3.876, 10.135], [3.487, 1.133, 10.312], [6.171, 10.5, 5.774], [0.667, 1.459, 7.664], [6.773, 4.573, 10.267], [8.21, 3.923, 14.766], [4.474, 7.188, 10.136], [5.818, 1.536, 5.313], [7.659, 10.104, 5.199], [1.819, 3.884, 7.915], [4.148, 8.184, 5.863], [5.887, 1.155, 8.514], [1.2, 8.951, 5.923], [4.926, 4.071, 5.76], [9.696, 1.158, 8.255], [5.078, 9.391, 5.273], [9.059, 3.861, 11.772], [7.018, 4.885, 14.254], [1.77, 10.483, 5.934], [5.759, 2.565, 7.723], [6.849, 7.722, 20.174], [4.354, 2.483, 23.377], [0.353, 9.487, 21.789], [4.059, 6.15, 17.977], [7.302, 5.47, 12.753], [2.882, 4.103, 18.452], [7.019, 7.733, 22.274], [0.687, 2.706, 15.034], [4.356, 5.982, 23.376], [3.21, 0.734, 23.799], [9.477, 0.748, 19.214], [5.652, 7.732, 23.746], [3.281, 6.473, 14.424], [0.355, 5.985, 21.788], [5.604, 9.486, 21.79], [0.443, 5.571, 15.275], [0.4, 4.233, 23.743], [8.129, 2.483, 21.985], [8.132, 5.984, 21.983], [5.733, 9.346, 19.599], [1.597, 7.65, 20.198], [6.848, 9.511, 17.919], [6.741, 5.996, 17.978], [5.535, 6.077, 19.647], [3.395, 2.594, 13.445], [3.988, 9.563, 18.523], [8.46, 4.234, 23.796], [2.922, 7.765, 18.661], [5.601, 2.485, 21.79], [3.212, 7.734, 23.798], [5.004, 7.988, 15.732], [9.065, 0.558, 15.961], [0.35, 2.482, 21.786], [9.605, 2.482, 23.373], [3.209, 4.234, 23.801], [9.178, 8.252, 16.394], [5.651, 4.232, 23.746], [9.608, 9.482, 23.377], [6.422, 0.756, 20.072], [9.604, 5.982, 23.374], [0.403, 0.734, 23.746], [2.59, 2.544, 15.246], [1.768, 4.234, 22.273], [2.882, 9.484, 21.986], [1.199, 6.49, 13.599], [5.604, 5.983, 21.789], [9.787, 7.454, 18.954], [1.389, 8.926, 17.838], [1.54, 6.018, 18.097], [8.462, 0.735, 23.801], [4.356, 9.484, 23.375], [7.018, 0.734, 22.275], [1.457, 0.753, 20.027], [0.196, 7.093, 16.75], [0.238, 5.923, 19.711], [6.853, 4.327, 20.139], [2.879, 2.484, 21.988], [2.882, 5.982, 21.986], [5.558, 2.616, 19.655], [5.652, 0.735, 23.748], [1.768, 0.733, 22.271], [8.028, 4.398, 18.387], [9.522, 4.266, 19.774], [8.13, 9.484, 21.993], [1.77, 7.734, 22.272], [0.91, 8.06, 14.971], [8.461, 7.731, 23.8], [0.402, 7.735, 23.745], [7.018, 4.234, 22.272], [1.438, 2.638, 17.99], [0.145, 2.404, 19.502], [9.854, 3.865, 15.842], [3.347, 4.014, 16.418], [10.405, 7.363, 12.364], [4.052, 8.365, 13.987], [4.444, 3.748, 12.223], [8.033, 0.94, 17.66], [7.138, 7.856, 16.527], [9.41, 5.449, 17.225], [2.869, 0.815, 15.969], [9.715, 9.572, 14.81], [4.362, 7.679, 20.047], [6.759, 2.784, 18.046], [2.594, 0.595, 18.03], [1.98, 0.531, 10.442], [1.589, 4.206, 20.103], [4.697, 5.663, 15.915], [10.456, 9.936, 11.919], [3.912, 2.19, 18.654], [9.278, 2.908, 17.572], [0.072, 9.392, 19.59], [5.498, 4.256, 14.24], [8.206, 8.538, 11.603]]}, "structure_after_r2SCAN": {"cell_angstrom": [10.5, 10.5, 29.0], "elements": "Si O Si O O Si Si O Si O O O O Si O Si O O O O Si O Si O O Si Si Si O O O O Si O O Si O O O Si O O O Si O Si O O O O O O O Si Si O O O O O O O Si Si Si O Si O O Si O O O Hf O O O Hf Hf O Hf O O O O O O O O O O Hf O O O Hf O O O Hf O O O O O Hf O O O Hf O Hf O Hf Hf O Hf O O O O O Hf Hf O Hf Hf O O O Hf O Hf Hf O O Hf O O O Hf O Hf Hf O O Po Po Tm Tm O O Tm O O Tm O O Tm O O O Tm O O", "tags": "000011000110111111111010000111101010110101001101010011001110000000001100122111212212122122211111112122112221221221221211122211112212211221222111111111111111111111111", "positions_angstrom": [[4.75, 7.036, 8.546], [2.42, 5.132, 5.8], [0.911, 1.338, 6.065], [9.968, 1.146, 5.296], [5.701, 8.188, 12.78], [7.401, 5.723, 9.17], [4.015, 5.354, 6.178], [6.361, 6.863, 8.756], [9.177, 10.267, 5.729], [10.309, 8.388, 9.767], [4.566, 4.338, 19.604], [8.077, 5.046, 7.898], [4.289, 0.86, 8.913], [6.079, 0.988, 11.438], [0.451, 2.03, 11.96], [9.812, 8.468, 11.321], [3.546, 2.759, 10.59], [8.574, 6.124, 10.266], [6.703, 1.038, 9.904], [2.345, 8.102, 9.486], [1.493, 4.819, 9.221], [4.184, 5.686, 7.786], [2.965, 7.055, 10.588], [8.884, 2.545, 8.01], [4.571, 6.675, 5.389], [6.017, 2.934, 6.152], [1.333, 4.062, 6.393], [7.159, 8.962, 12.742], [2.612, 5.488, 10.235], [6.944, 6.099, 15.135], [2.67, 7.448, 12.094], [9.097, 10.41, 7.369], [0.217, 3.62, 11.662], [2.568, 8.235, 5.409], [4.529, 0.459, 11.414], [8.727, 3.839, 7.037], [7.854, 8.836, 14.181], [6.899, 0.045, 12.428], [7.56, 3.459, 5.948], [8.038, 4.949, 11.297], [10.188, 4.301, 6.4], [6.121, 2.501, 12.03], [1.618, 2.688, 5.559], [0.97, 7.788, 8.761], [0.749, 6.161, 8.702], [0.487, 0.724, 11.011], [4.386, 8.223, 7.485], [1.008, 4.667, 12.584], [6.209, 0.022, 7.404], [9.886, 0.824, 9.814], [0.701, 8.116, 7.227], [10.209, 9.089, 5.208], [0.59, 3.835, 10.098], [3.515, 1.159, 10.309], [6.171, 10.5, 5.774], [0.667, 1.459, 7.664], [6.805, 4.57, 10.229], [8.357, 3.925, 14.597], [4.49, 7.2, 10.131], [5.818, 1.536, 5.313], [7.659, 10.104, 5.199], [1.819, 3.884, 7.915], [4.148, 8.184, 5.863], [5.887, 1.155, 8.514], [1.2, 8.951, 5.923], [4.926, 4.071, 5.76], [9.696, 1.158, 8.255], [5.078, 9.391, 5.273], [9.101, 3.824, 11.683], [7.15, 4.88, 14.122], [1.77, 10.483, 5.934], [5.759, 2.565, 7.723], [7.045, 7.72, 19.92], [4.562, 2.488, 23.135], [0.562, 9.492, 21.546], [4.202, 6.107, 17.823], [7.402, 5.514, 12.644], [3.093, 4.093, 18.256], [7.228, 7.738, 22.032], [0.834, 2.708, 14.857], [4.565, 5.986, 23.134], [3.419, 0.738, 23.556], [9.665, 0.762, 18.96], [5.861, 7.736, 23.504], [3.438, 6.474, 14.276], [0.564, 5.99, 21.546], [5.812, 9.49, 21.548], [0.635, 5.585, 15.142], [0.609, 4.238, 23.501], [8.338, 2.488, 21.743], [8.34, 5.988, 21.741], [5.939, 9.352, 19.37], [1.786, 7.661, 19.962], [7.034, 9.535, 17.682], [6.866, 5.977, 17.739], [5.709, 6.074, 19.43], [3.48, 2.662, 13.333], [4.191, 9.57, 18.322], [8.668, 4.238, 23.554], [3.119, 7.771, 18.456], [5.81, 2.489, 21.548], [3.42, 7.739, 23.556], [5.09, 7.998, 15.711], [9.205, 0.607, 15.682], [0.559, 2.487, 21.543], [9.814, 2.487, 23.131], [3.418, 4.239, 23.559], [9.388, 8.315, 16.195], [5.86, 4.237, 23.504], [9.817, 9.487, 23.134], [6.639, 0.761, 19.823], [9.813, 5.987, 23.131], [0.612, 0.739, 23.503], [2.721, 2.525, 15.142], [1.977, 4.238, 22.03], [3.09, 9.489, 21.744], [1.31, 6.508, 13.468], [5.813, 5.988, 21.547], [9.987, 7.446, 18.716], [1.591, 8.953, 17.629], [1.711, 6.028, 17.871], [8.671, 0.74, 23.558], [4.564, 9.488, 23.133], [7.227, 0.738, 22.033], [1.641, 0.759, 19.775], [0.37, 7.118, 16.589], [0.435, 5.918, 19.496], [7.053, 4.327, 19.902], [3.088, 2.489, 21.745], [3.091, 5.987, 21.744], [5.757, 2.609, 19.423], [5.86, 0.74, 23.505], [1.977, 0.737, 22.029], [8.195, 4.411, 18.163], [9.716, 4.275, 19.533], [8.339, 9.488, 21.75], [1.979, 7.738, 22.03], [1.139, 8.091, 14.8], [8.67, 7.735, 23.558], [0.611, 7.739, 23.502], [7.226, 4.238, 22.03], [1.638, 2.633, 17.727], [0.336, 2.409, 19.256], [10.019, 3.886, 15.65], [3.546, 4.007, 16.229], [10.382, 7.362, 12.34], [4.082, 8.405, 14.037], [4.556, 3.767, 12.134], [8.193, 0.965, 17.412], [7.351, 7.878, 16.313], [9.53, 5.488, 16.993], [3.062, 0.747, 15.734], [9.865, 9.594, 14.576], [4.552, 7.686, 19.832], [6.928, 2.808, 17.795], [2.786, 0.567, 17.823], [2.01, 0.536, 10.446], [1.778, 4.204, 19.86], [4.877, 5.67, 15.78], [10.468, 9.927, 11.91], [4.112, 2.181, 18.43], [9.463, 2.918, 17.36], [0.244, 9.401, 19.368], [5.636, 4.247, 14.108], [8.197, 8.551, 11.54]]}, "notes_on_the_results": {"known_limit": "Where our DFT code holds a lanthanide's 4f shell in the core, it uses pslibrary's PAW files with an added f projector. That projector was set by agreement with VASP, so a repeat in VASP isn't wholly independent. "}, "run_times": ["melt and quench of 2 cells with the learned potential PET-MAD, 64 runs (165 atoms): 2,279 to 7,648 s each on 4 vCPUs (AMD EPYC, Intel Xeon).", "r²SCAN relaxation in our DFT code, 127 runs (165 atoms): 363 to 1,879 s each on 16 vCPUs (AMD EPYC, Intel Xeon).", "HSE06 single point in our DFT code, 4 runs (165 atoms): 775 to 1,304 s each on 16 vCPUs (AMD EPYC, Intel Xeon)."]}